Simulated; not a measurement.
{"material": "amorphous SiO₂/largely crystalline HfO₂ with an oxide layer of 50% Ge and 50% La, at 3.6×10¹⁴ cations/cm²", "family": "thinner and thicker dipole layers between amorphous silica and largely crystalline hafnia", "design": {"dopant": "La", "codopant": "Ge", "share": 50, "cations": 4}, "added_cations_1e14_per_cm2": {"Ge": 1.81, "La": 1.81}, "method": "Learned potentials made this structure. NEP89 quenched the two films, and PET-MAD relaxed them, and then, with every mass set to 25 u, melted the middle of the stack at 5000 K, held it at 3200 K for 4.5 ps, cooled it to 1400 K in 9 ps and then to 100 K, and relaxed it. r²SCAN at 500 eV (PAW, Γ point, dipole correction) then relaxed it for up to 12 steps, towards 0.12 eV/Å. Atoms tagged 0 stayed where the potentials put them, and those tagged 2 moved as one body. The undoped stacks' and crystalline oxides' values were calculated beforehand in the DFT code, with the same PAW files. A threshold shift is the vacuum step of a blank, which is the same stack with a layer of HfO₂, less this stack's. The blank's layer has as many cations as this one. What HSE06 adds to the blank is taken from a blank with eight. No cell was tested for whether bonds still join the silica to the hafnia.", "check_against_measurements": "At this dose the method failed its check. With La, Al and Y, mean shifts from the blank were 0.165 V off, where predicting no shift gives 0.166, though the three came out in the measured order. From the stack with no layer, which wasn't the check's zero, they were 0.05 V off. The measured values were interpolated or scaled from other doses, and the other elements and quantities are unchecked at this one. No measured shift was compared for Ge. Measured with La alone, in other stacks: −55 mV for each 10¹⁴/cm² (Suarez-Segovia et al., IEEE Electron Device Letters), and −0.35 V from a cap of unknown dose (Sato et al., VLSI Symposium 2008).", "limits": "There is no silicon channel, gate metal or fixed charge, and the layer was put at the interface by hand. The potentials have no explicit long-range electrostatics. PET-MAD's energies favour large dipoles more than r²SCAN's do, so it probably exaggerates differences between layers. The slab's free faces can set its gap. The melt's height is fixed by an assumed volume for each oxide, which the added thickness mostly repeats.", "note": "This is one small glass. Its step scatters from glass to glass by 0.6 to 1.2 V, depending on the layer, so only the mean of many is a prediction. A state's shares are as the DFT code divides it among the atoms, and another division would give other shares.", "zero_of_the_shifts": "The blank only adds HfO₂ to HfO₂, which should shift nothing, yet its vacuum step lies 0.21 ± 0.05 V from that of the stack with no layer, for an unknown cause. So the zero of these shifts is unsure by about that much, and those from the blank were mostly more negative than the measured ones.", "threshold_shift_of_all_cells_V": {"mean": -0.225, "standard_error": 0.069, "cells": 127, "mean_from_the_stack_with_no_layer": -0.007}, "r2SCAN": {"vacuum_step_hafnia_less_silica_eV": -1.181, "slab_gap_eV": 4.175, "highest_filled_state_shares": {"Si": 0.01, "O": 0.96, "Hf": 0.03, "La": 0.0, "Ge": 0.0}, "lowest_empty_state_shares": {"Si": 0.0, "O": 0.41, "Hf": 0.57, "La": 0.0, "Ge": 0.01}, "threshold_shift_V": -0.259, "largest_force_left_eV_per_angstrom": 0.079, "dopants": {"Ge": {"effective_coordination_number": 4.41, "oxygen_bond_angstrom": 1.784, "share_of_its_oxygens_on_Si": 0.33, "share_of_its_oxygens_on_Hf": 0.67}, "La": {"effective_coordination_number": 4.34, "oxygen_bond_angstrom": 2.366, "share_of_its_oxygens_on_Si": 0.78, "share_of_its_oxygens_on_Hf": 0.44}}, "Si_O_Si_bridges": 41, "oxygens_on_one_Si": 14, "O_O_bonds": 0}, "structure_from_the_learned_potentials": {"cell_angstrom": [10.5, 10.5, 28.0], "elements": "Si Si Si O O Si O Si O O O O O Si O Si O Si O O O Si O O Si O O O O O Si Si Si O Si Si O Si O O O O Si O Si O O O O O Si Si O O O Si Si O O O Si O O Si O O O O O O O O O O Hf O Hf Hf Hf O O Hf O O O O O O Hf Hf O Hf Hf O O Hf Hf O O Hf Hf Hf O O O Hf O Hf O Hf Hf O O O O O Hf O O Hf O O O O O O O O O O Hf O O O O O Hf O O Hf O O O Hf O La O O O La O Ge O Ge O", "tags": "01111111100001010101110111110010001100111110011111000000000100001001011121112222112112211221212212122121211122121112112211112121121122212122222111111111111", "positions_angstrom": [[6.223, 4.49, 6.594], [5.672, 4.475, 9.468], [8.826, 2.246, 10.951], [9.621, 0.985, 11.65], [4.638, 8.889, 15.435], [1.05, 5.724, 10.991], [0.855, 5.04, 9.52], [9.451, 0.152, 13.027], [0.148, 5.33, 12.24], [4.187, 0.811, 5.944], [7.568, 8.087, 6.046], [6.368, 3.982, 8.122], [7.666, 4.291, 5.846], [0.948, 5.54, 16.385], [9.73, 7.758, 7.527], [4.398, 2.367, 11.46], [4.166, 2.169, 8.138], [4.514, 2.54, 14.58], [9.373, 4.705, 7.781], [8.037, 3.054, 12.076], [2.532, 0.594, 13.297], [1.918, 9.677, 12.874], [4.89, 8.663, 6.399], [8.97, 0.961, 14.313], [7.101, 8.937, 11.977], [6.804, 5.527, 9.99], [7.563, 7.672, 11.027], [6.729, 10.03, 10.841], [3.679, 10.112, 8.237], [10.27, 10.38, 7.254], [7.389, 0.07, 9.441], [9.988, 9.17, 8.268], [6.169, 7.696, 6.854], [6.127, 0.39, 8.419], [6.479, 7.115, 9.96], [3.707, 6.419, 10.163], [9.416, 6.224, 5.497], [9.2, 7.764, 5.992], [9.772, 3.216, 10.089], [2.861, 7.57, 9.429], [2.694, 5.75, 11.247], [0.307, 9.734, 13.247], [1.685, 8.412, 10.144], [8.571, 9.499, 8.945], [10.389, 3.931, 8.793], [5.025, 7.196, 10.72], [7.953, 1.536, 9.771], [5.328, 3.488, 10.706], [0.662, 7.362, 10.887], [8.065, 8.69, 18.483], [9.216, 4.729, 6.151], [3.746, 9.859, 6.617], [6.428, 7.874, 8.478], [5.076, 3.48, 5.989], [2.205, 9.547, 6.077], [0.645, 10.102, 5.921], [0.906, 2.618, 6.252], [0.977, 9.071, 8.888], [0.717, 1.18, 5.449], [4.294, 5.293, 9.146], [3.995, 2.358, 6.518], [5.842, 6.102, 6.556], [2.51, 2.918, 6.126], [4.596, 0.791, 8.9], [4.451, 1.054, 10.491], [0.59, 2.769, 7.872], [10.373, 3.712, 5.575], [2.126, 9.48, 11.266], [10.183, 8.895, 5.226], [6.044, 8.571, 13.096], [4.578, 1.207, 15.417], [2.519, 5.839, 16.789], [9.879, 4.683, 20.952], [6.524, 0.742, 17.121], [6.295, 7.744, 14.934], [4.603, 6.373, 15.276], [1.13, 0.548, 21.245], [6.379, 8.457, 22.342], [2.875, 3.21, 22.344], [6.379, 9.931, 20.953], [3.66, 3.44, 17.542], [10.002, 2.194, 18.721], [6.379, 1.958, 20.759], [1.104, 3.29, 18.837], [4.847, 5.985, 18.844], [4.627, 1.914, 22.717], [1.129, 1.919, 22.717], [4.678, 1.213, 19.024], [6.522, 2.074, 18.605], [9.879, 3.212, 22.344], [2.88, 9.933, 20.958], [9.793, 7.666, 18.64], [6.376, 3.209, 22.344], [6.27, 3.887, 17.655], [1.129, 7.167, 22.718], [9.882, 8.461, 22.346], [4.488, 10.292, 16.85], [2.879, 1.961, 20.759], [5.233, 8.949, 18.165], [4.629, 0.547, 21.244], [4.627, 5.795, 21.237], [8.312, 10.202, 17.1], [6.382, 7.207, 20.755], [1.07, 8.404, 19.113], [8.125, 1.914, 22.715], [9.826, 2.653, 15.198], [7.717, 6.504, 13.988], [2.754, 2.162, 18.642], [8.13, 7.164, 22.711], [1.128, 5.8, 21.241], [6.293, 7.436, 18.657], [1.125, 4.361, 22.771], [8.448, 3.421, 18.611], [2.986, 3.094, 14.416], [5.06, 2.319, 12.968], [4.627, 4.355, 22.765], [8.017, 4.908, 17.351], [10.183, 6.063, 17.389], [9.885, 1.963, 20.76], [2.88, 8.459, 22.344], [0.554, 4.013, 16.065], [8.368, 3.993, 15.466], [8.49, 9.346, 12.732], [7.619, 8.969, 15.735], [8.127, 4.356, 22.767], [8.142, 6.146, 19.07], [9.881, 9.933, 20.957], [9.637, 1.464, 16.84], [2.551, 8.783, 16.878], [6.378, 4.68, 20.952], [2.946, 7.539, 15.414], [0.904, 6.617, 15.127], [4.63, 7.162, 22.711], [2.878, 7.21, 20.757], [9.89, 7.213, 20.758], [5.384, 3.796, 15.115], [8.128, 5.795, 21.24], [0.974, 0.632, 19.112], [2.876, 4.683, 20.956], [8.129, 0.545, 21.244], [4.631, 9.604, 22.769], [8.127, 9.605, 22.77], [1.131, 9.609, 22.774], [4.621, 5.046, 16.996], [10.244, 9.324, 17.219], [9.913, 7.17, 13.392], [6.659, 6.42, 16.842], [2.823, 2.766, 11.641], [2.392, 8.363, 13.652], [6.942, 4.39, 13.443], [2.594, 0.585, 17.367], [2.067, 2.303, 13.174], [0.428, 2.578, 13.518], [1.394, 9.698, 17.923], [8.205, 0.856, 19.086]]}, "structure_after_r2SCAN": {"cell_angstrom": [10.5, 10.5, 28.0], "elements": "Si Si Si O O Si O Si O O O O O Si O Si O Si O O O Si O O Si O O O O O Si Si Si O Si Si O Si O O O O Si O Si O O O O O Si Si O O O Si Si O O O Si O O Si O O O O O O O O O O Hf O Hf Hf Hf O O Hf O O O O O O Hf Hf O Hf Hf O O Hf Hf O O Hf Hf Hf O O O Hf O Hf O Hf Hf O O O O O Hf O O Hf O O O O O O O O O O Hf O O O O O Hf O O Hf O O O Hf O La O O O La O Ge O Ge O", "tags": "01111111100001010101110111110010001100111110011111000000000100001001011121112222112112211221212212122121211122121112112211112121121122212122222111111111111", "positions_angstrom": [[6.223, 4.49, 6.594], [5.739, 4.467, 9.482], [8.967, 2.139, 10.894], [9.855, 0.881, 11.464], [5.062, 8.741, 15.294], [1.116, 5.696, 10.943], [0.902, 5.032, 9.469], [9.738, 0.052, 12.853], [0.232, 5.288, 12.193], [4.187, 0.811, 5.944], [7.568, 8.087, 6.046], [6.368, 3.982, 8.122], [7.666, 4.291, 5.846], [1.384, 5.378, 16.155], [9.73, 7.758, 7.527], [4.59, 2.328, 11.427], [4.166, 2.169, 8.138], [4.806, 2.399, 14.508], [9.373, 4.705, 7.781], [8.202, 2.806, 12.116], [2.836, 0.542, 13.122], [2.219, 9.615, 12.738], [4.89, 8.663, 6.399], [9.262, 0.82, 14.167], [7.323, 8.939, 11.881], [6.849, 5.532, 9.998], [7.659, 7.696, 10.883], [6.852, 10.102, 10.861], [3.679, 10.112, 8.237], [10.27, 10.38, 7.254], [7.418, 0.096, 9.411], [9.988, 9.17, 8.268], [6.169, 7.696, 6.854], [6.127, 0.39, 8.419], [6.507, 7.118, 9.936], [3.749, 6.397, 10.127], [9.416, 6.224, 5.497], [9.2, 7.764, 5.992], [9.815, 3.248, 10.109], [2.885, 7.474, 9.301], [2.75, 5.75, 11.228], [0.607, 9.668, 13.105], [1.766, 8.362, 10.06], [8.571, 9.499, 8.945], [10.389, 3.931, 8.793], [5.05, 7.198, 10.69], [8.056, 1.543, 9.68], [5.541, 3.425, 10.689], [0.751, 7.34, 10.855], [8.536, 8.54, 18.193], [9.216, 4.729, 6.151], [3.746, 9.859, 6.617], [6.428, 7.874, 8.478], [5.076, 3.48, 5.989], [2.205, 9.547, 6.077], [0.645, 10.102, 5.921], [0.906, 2.618, 6.252], [0.977, 9.071, 8.888], [0.717, 1.18, 5.449], [4.338, 5.226, 9.176], [3.995, 2.358, 6.518], [5.842, 6.102, 6.556], [2.51, 2.918, 6.126], [4.596, 0.791, 8.9], [4.521, 1.01, 10.487], [0.59, 2.769, 7.872], [10.373, 3.712, 5.575], [2.366, 9.396, 11.131], [10.183, 8.895, 5.226], [6.32, 8.536, 13.023], [4.997, 1.058, 15.291], [2.955, 5.65, 16.572], [10.378, 4.527, 20.689], [7.026, 0.58, 16.859], [6.695, 7.627, 14.78], [5.025, 6.227, 15.024], [1.628, 0.392, 20.982], [6.877, 8.3, 22.079], [3.373, 3.054, 22.081], [6.877, 9.774, 20.69], [4.124, 3.288, 17.327], [10.481, 2.043, 18.464], [6.877, 1.802, 20.496], [1.584, 3.134, 18.566], [5.32, 5.843, 18.63], [5.125, 1.757, 22.454], [1.627, 1.762, 22.454], [5.161, 1.031, 18.742], [7.014, 1.902, 18.346], [10.377, 3.056, 22.082], [3.378, 9.777, 20.696], [10.26, 7.528, 18.4], [6.874, 3.052, 22.081], [6.713, 3.738, 17.466], [1.627, 7.01, 22.455], [10.38, 8.305, 22.083], [4.933, 10.132, 16.693], [3.378, 1.804, 20.496], [5.722, 8.812, 17.997], [5.127, 0.39, 20.981], [5.125, 5.638, 20.975], [8.803, 10.054, 16.807], [6.88, 7.05, 20.492], [1.524, 8.266, 18.904], [8.623, 1.757, 22.453], [10.109, 2.554, 14.974], [8.003, 6.396, 13.746], [3.221, 2.0, 18.392], [8.628, 7.007, 22.448], [1.626, 5.643, 20.979], [6.776, 7.292, 18.431], [1.623, 4.204, 22.508], [8.922, 3.26, 18.349], [3.255, 2.911, 14.419], [5.289, 2.215, 12.894], [5.126, 4.198, 22.502], [8.426, 4.756, 17.139], [10.657, 5.932, 17.168], [10.383, 1.806, 20.498], [3.378, 8.302, 22.081], [0.899, 3.878, 15.819], [8.681, 3.907, 15.243], [8.78, 9.258, 12.54], [8.177, 8.753, 15.464], [8.625, 4.2, 22.504], [8.619, 6.004, 18.826], [10.38, 9.777, 20.695], [10.108, 1.324, 16.585], [3.028, 8.578, 16.725], [6.876, 4.524, 20.689], [3.367, 7.398, 15.202], [1.364, 6.466, 14.912], [5.128, 7.005, 22.448], [3.376, 7.054, 20.494], [10.388, 7.056, 20.495], [5.679, 3.666, 15.005], [8.626, 5.639, 20.977], [1.44, 0.48, 18.864], [3.374, 4.526, 20.693], [8.627, 0.388, 20.982], [5.129, 9.447, 22.506], [8.626, 9.449, 22.507], [1.629, 9.452, 22.511], [5.044, 4.91, 16.784], [10.733, 9.173, 16.96], [10.171, 7.147, 13.38], [7.083, 6.276, 16.616], [3.063, 2.847, 11.617], [2.757, 8.344, 13.534], [7.126, 4.32, 13.275], [3.036, 0.422, 17.116], [2.344, 2.238, 13.102], [0.684, 2.487, 13.3], [1.86, 9.535, 17.698], [8.703, 0.695, 18.824]]}, "run_times": ["melt and quench of 2 cells with the learned potential PET-MAD, 64 runs (155 atoms): 2,180 to 5,433 s each on 4 vCPUs (AMD EPYC, Intel Xeon).", "r²SCAN relaxation, 128 runs (155 atoms): 104 to 811 s each on 16 vCPUs (AMD EPYC, Intel Xeon).", "HSE06 single point, 4 runs (155 atoms): 494 to 588 s each on 16 vCPUs (AMD EPYC)."]}